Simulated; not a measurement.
{"film": "amorphous In–Ga oxide (In:Ga = 2:1)", "defect": "one H in an oxygen vacancy", "series": "Single H atoms in oxygen vacancies in amorphous In–Ga oxide (In:Ga = 2:1), from site to site", "method": "Plane-wave PAW DFT in our DFT code, at the one k-point (¼, ¼, ¼) and at the film's own fixed lattice. r²SCAN found the structures, with the middle of a smooth cutoff at 330 eV in the searches and then at 540 eV. HSE06, DD-PBE0 and HISS are single points at those structures, at 510 eV. DD-PBE0 has 1/ε∞ = 0.259 of exact exchange, by the film's calculated ε∞, and HISS is a double range-separated hybrid. An even number of electrons was relaxed without spin, and then tested for a lower magnetic state in r²SCAN, but in the hybrids only at saddles with a narrow gap. \"HSE06, relaxed\" is no single point, but has each structure converged again in HSE06. At each charge DFT relaxed starting structures about the site, and for a full shell that stayed there a learned potential proposed more. The lowest form at the site was taken, which needn't be the lowest in the cell. Where hops were searched, it then settled, step by step, into any lower minimum that it reaches with its electrons kept, either over less than 0.2 eV or, if that minimum is no hop away, by a way no higher than its lowest hop. Values are for the settled form unless they say otherwise. Only forms with the H on metal were searched, and a hydroxyl beside trapped electrons may lie lower. Further electrons count as the defect's if a metal within 4.2 Å of the H has a good share of them, so their trap may be a new bond beside it. Some starts at −1 moved metals or an O by 1 to 3 Å to make room for one, and how fast such a form arises is unknown. The learned potential followed up only the first round of those starts, and only where that gave a new or lower form. A formation energy has the Fermi level at the conduction edge, counts O from ½O₂ and H from ½H₂ at rest, and has Kumagai and Oba's correction for a charge's images. A level (q/q′) is the Fermi level at which those charges tie. Levels are counted from the same method's conduction edge in the perfect cell, with its atoms at rest, so a negative one is in the gap and a positive one in the band. That edge is at Γ, from a 2×2×2 mesh. Electrons that spread over more than a quarter of the atoms are the band's, and give no value. Atoms' shares and charges, lengths and harmonic wavenumbers are r²SCAN's. A free energy adds the ideal gas and three modes for each atom that comes or goes, and no other change in the film's vibrations or edges. To see whether the glass itself had relaxed, each full shell's form was undone, with any missing O put back in the best of up to 25 holes. A form one hop away wasn't, and may include such a gain. It's the end of one of the lowest few hops, and others may end lower. In, Ga and Zn count as bonded to O within 2.65, 2.35 and 2.5 Å, and to H within 2.45, 2.2 and 2.25. A bond to O is broken or made if it passes that by 0.15 Å on both sides. Coordinates are in Å from the O, the vacant site, the H or the middle of two H.", "film's_making": "The film is modelled by 8 cubic, periodic and stoichiometric cells of 180 atoms, with no surface and no hydrogen of their own. A learned potential cooled each from a melt, at 10 K/ps from 1,900 to 700 K, at no pressure. r²SCAN relaxed the cells to zero pressure, though a cube keeps a shear stress of about 1 GPa, and aged them: it put a vacancy (neutral, and +2) or a proton at each O, or a hydride beside each metal atom, relaxed, undid that and relaxed again, and kept any form that was over 0.04 eV lower with no O–O or metal–metal bond. A wider search can still find lower ones. A sputtered or ALD film isn't made so, and its structure may differ.", "known_errors": "At 34 sites r²SCAN's search was repeated with twice the effort and another seed. Of their 60 forms, 49 kept their energy within 0.05 eV. Seven came out lower, by up to 0.4 eV (about 30% of r²SCAN's gap), and four higher, by up to 0.75. Forms in five compositions were relaxed again in cells eight times as large, in r²SCAN at the lower cutoff and with no new search. Some bare vacancies then gave their electrons to the band, and fell by 0.4 to 1.5 eV (30% of r²SCAN's gap or more), so the small cell can hold forms that a film wouldn't. They were all three neutral ones whose filled level lay within 0.3 eV of the conduction edge, three of 13 from there to 0.7, and seven of nine at +1 within 0.6, but none of 13 deeper forms. With electrons kept at the defect, 39 levels moved by 0.05 eV (root mean square; 4% of that gap), and 81 formation energies by 0.06, but 20 others, in which more than five atoms move over 0.5 Å, by 0.18 (15%). At the same structures, 16 r²SCAN levels differed in VASP by 0.04 eV, and 40 formation energies by 0.07 (root mean squares; 3 and 5% of the gap). From each method's conduction edge, 29 levels lay on average 0.57 eV higher in r²SCAN than in the RPA with G₀W₀'s edge, and 0.40 higher in HSE06 (19 and 14% of G₀W₀'s gap). DD-PBE0's and HISS's differed from the RPA's by 2 and 5% of it (root mean squares), though their gaps are 17% wider. Those tests were made before starts that rearrange the film were added at −1. With about twice the starts, that form's energy then stayed within 0.05 eV at 11 of 16 sites, fell at two, by up to 0.7 eV (about half of r²SCAN's gap), and rose at three, by up to 0.5. In cells eight times as large, 20 forms with two electrons trapped beside one H were relaxed again too. Five of the nine whose filled level lay over r²SCAN's conduction edge or within 0.3 eV of it gave them to the band, but none of 11 deeper ones. With their electrons kept, their levels moved by 0.05 eV (root mean square; 3% of r²SCAN's gap). ", "lab_check": "We found no measured thermodynamic level or formation energy of this defect in an amorphous film, so those and their trends with composition are unchecked. In crystalline ZnO, r²SCAN makes H on an O site a shallow donor, as is observed. Five of hydrogen's harmonic wavenumbers in crystalline ZnO and In₂O₃ were 5.3% from measured ones in r²SCAN (root mean square, with the stretches' anharmonicity taken out), which just misses our bar of 5%. This defect's two were 8% low and 5% high. HSE06's gap of amorphous InGaZnO₄ is 21% under measured ones, and DD-PBE0's and HISS's are 8 to 9% over.", "cell": {"atoms": "In48 Ga24 O108", "side_Å": 13.25, "film's_density_g/cm³": 6.44}, "site": "cell 1, site 159 (In2Ga), an O that was chosen at random, apart from its cell's others", "that_O_in_the_perfect_film": {"its_metals_(and_how_many_O_each_has)": "Ga at 1.85 Å (4 O), In at 2.02 Å (5 O), In at 2.10 Å (6 O)", "Bader_charge_e": -1.31, "electron's_potential_energy_over_the_mean_at_O_eV": 0.05, "atoms_within_3.5_Å_xyz": "O 0.00 0.00 0.00; Ga -0.37 1.71 -0.59; In 1.44 -0.23 1.40; In -1.02 -1.80 -0.38; O 0.77 1.78 -2.05; O -0.09 2.82 0.84; O -2.17 1.85 -0.92; O 3.01 0.06 -0.20; O -0.66 -2.37 1.76; O -1.53 -1.27 -2.38; O -2.26 0.92 1.92; O -2.98 -0.96 0.01; O 0.73 -3.01 -0.49; Ga 2.47 1.12 -1.64; O 0.47 -0.31 3.30; In -1.58 -0.70 2.90; Ga -3.29 0.92 0.35"}, "cell's_gap_eV": {"r²SCAN": 1.44, "HSE06": 2.44, "DD-PBE0": 3.22, "HISS": 3.4, "HSE06, relaxed": 2.55}, "calculated_static_permittivity_in_the_correction": 14.8, "charges": [{"charge": "+1", "starting_structures": "28", "hydrogen_is": "H on metal", "hydrogen": [{"nearest_O_Å": 2.504, "its_metals": "In at 1.77 Å (4 O), In at 1.97 Å (5 O)", "Bader_charge_e": -0.39}], "from_the_chosen_site_Å": 0.34, "film's_change": {"furthest_move": "O by 0.78 Å", "move_over_0.5_Å": "2 O, 1 Ga and 1 In", "bonds_broken": "1 In–O and 1 Ga–O", "bonds_made": "1 In–O and 1 Ga–O"}, "atoms_within_3.5_Å_xyz": "H 0.00 0.00 0.00; In 1.41 0.03 1.06; In -0.96 -1.62 -0.60; O 0.65 1.31 -2.03; O -0.64 -2.21 1.53; Ga -0.27 2.61 -1.21; O -2.14 1.11 1.64; O -2.87 -0.76 -0.22; O 0.79 -2.80 -0.73; O -0.01 2.99 0.57; O 0.51 -0.14 3.03; O 3.09 0.30 -0.43; In -1.54 -0.52 2.69; O -1.45 -1.08 -2.59; O -2.09 2.17 -1.19; Ga -3.13 1.15 0.06; O 2.59 -1.70 1.25; Ga 2.44 1.31 -1.89; O 2.36 1.68 1.92", "H's_wavenumbers_cm⁻¹": [1656, 942, 540], "formation_energy_eV": {"r²SCAN": 2.53, "HSE06": 2.57, "DD-PBE0": 2.92, "HISS": 3.28, "HSE06, relaxed": 2.62}, "of_which_the_images'_correction_in_r²SCAN_eV": 0.06, "a_lower_form_one_hop_away": {"hop": "from H on metal to a hydroxyl", "barrier_in_r²SCAN_eV": 0.45, "formation_energy_eV": {"r²SCAN": 2.16, "HSE06": 2.19, "DD-PBE0": 2.56, "HISS": 3.09, "HSE06, relaxed": 2.24}}, "to_add_for_a_free_energy_eV": {"note": "Those two gases can't be in equilibrium together. In H₂, water sets a far lower potential for O, which wasn't calculated."}}, {"charge": "0", "starting_structures": "10, of which 9 gave electrons to the conduction band", "hydrogen_is": "H on metal", "hydrogen": [{"nearest_O_Å": 2.575, "its_metals": "In at 1.76 Å (4 O), In at 2.00 Å (5 O)", "Bader_charge_e": -0.39}], "trapped_electrons": {"of_the_highest_filled_level": "Ga with 3 O has 24% (and gains 0.44 e), In with 4 O has 16% (and gains 0.29 e)", "closest_of_those_metals": "Ga–In at 3.31 Å, against 3.64 in the perfect film"}, "from_the_chosen_site_Å": 0.38, "film's_change": {"furthest_move": "O by 2.51 Å", "move_over_0.5_Å": "5 O, 2 Ga and 1 In", "bonds_broken": "4 In–O and 2 Ga–O", "bonds_made": "4 In–O and 3 Ga–O"}, "trapped_electrons'_Kohn–Sham_level_eV": {"r²SCAN": -0.28, "HSE06": -0.78, "DD-PBE0": -1.51, "HISS": -1.36, "HSE06, relaxed": -0.9}, "formation_energy_eV": {"r²SCAN": 5.36, "HSE06": 5.47, "DD-PBE0": 5.51, "HISS": 6.13, "HSE06, relaxed": 5.45}}, {"charge": "−1", "starting_structures": "115, of which 77 gave electrons to the conduction band, 3 trapped their charge elsewhere in the film and 2 went to another place or bonding", "hydrogen_is": "H on metal", "hydrogen": [{"nearest_O_Å": 2.576, "its_metals": "In at 1.78 Å (4 O), In at 1.98 Å (5 O)", "Bader_charge_e": -0.4}], "trapped_electrons": {"of_the_highest_filled_level": "In with 3 O has 24% (and gains 0.76 e), Ga with 3 O has 16% (and gains 0.42 e)", "closest_of_those_metals": "In–Ga at 2.79 Å, against 3.47 in the perfect film"}, "from_the_chosen_site_Å": 0.32, "film's_change": {"furthest_move": "O by 2.38 Å", "move_over_0.5_Å": "4 O, 2 In and 1 Ga", "bonds_broken": "4 In–O and 1 Ga–O", "bonds_made": "4 In–O and 2 Ga–O"}, "atoms_within_3.5_Å_xyz": "H 0.00 0.00 0.00; In 1.38 0.09 1.12; In -0.94 -1.64 -0.58; O 0.65 1.40 -2.06; O -0.62 -2.17 1.57; Ga -0.26 2.65 -1.16; O -2.18 1.13 1.58; O 0.82 -2.81 -0.70; O -2.90 -0.75 -0.33; O 0.03 2.97 0.61; O 3.01 0.26 -0.40; O 0.46 -0.08 3.08; O -1.44 -1.07 -2.58; In -1.58 -0.45 2.77; O 2.49 -1.67 1.36; O -2.07 2.26 -1.23; Ga -3.10 1.16 -0.05; Ga 2.43 1.24 -1.91", "H's_wavenumbers_cm⁻¹": [1618, 936, 565], "trapped_electrons'_Kohn–Sham_level_eV": {"r²SCAN": -0.61, "HSE06": -1.2, "DD-PBE0": -1.93, "HISS": -1.78, "HSE06, relaxed": -1.29}, "formation_energy_eV": {"r²SCAN": 4.98, "HSE06": 4.79, "DD-PBE0": 4.48, "HISS": 4.97, "HSE06, relaxed": 4.7}, "of_which_the_images'_correction_in_r²SCAN_eV": 0.09, "to_add_for_a_free_energy_eV": {"note": "Those two gases can't be in equilibrium together. In H₂, water sets a far lower potential for O, which wasn't calculated."}}], "level_(+1/−1)_from_the_conduction_edge_eV": {"r²SCAN": 1.23, "HSE06": 1.11, "DD-PBE0": 0.78, "HISS": 0.85, "HSE06, relaxed": 1.04}, "that_level_with_the_lower_forms_one_hop_away_eV": {"r²SCAN": 1.41, "HSE06": 1.3, "DD-PBE0": 0.96, "HISS": 0.94, "HSE06, relaxed": 1.23}, "stable_charge_at_the_conduction_edge,_before_any_hop": {"r²SCAN": "+1", "HSE06": "+1", "DD-PBE0": "+1", "HISS": "+1", "HSE06, relaxed": "+1"}, "those_methods_agree_on_it": true, "formation_energy_of_this_site's_vacancy_with_no_H,_before_any_settling_elsewhere,_by_charge_eV": {"+2": {"r²SCAN": 3.46, "HSE06": 3.75, "DD-PBE0": 4.47, "HISS": 5.06, "HSE06, relaxed": 3.86}, "0": {"r²SCAN": 3.18, "HSE06": 3.06, "DD-PBE0": 3.11, "HISS": 3.66, "HSE06, relaxed": 3.05}}, "energy_of_filling_it_from_H₂,_for_each_H,_with_electrons_at_the_conduction_edge_eV": {"from charge 0 to +1": {"r²SCAN": -0.65, "HSE06": -0.49, "DD-PBE0": -0.19, "HISS": -0.38, "HSE06, relaxed": -0.42}, "from charge +2 to +1": {"r²SCAN": -0.93, "HSE06": -1.18, "DD-PBE0": -1.54, "HISS": -1.78, "HSE06, relaxed": -1.23}}, "notes": ["At charge 0, in r²SCAN, the highest filled level lies over the conduction edge or within 0.6 eV of it, so in a larger cell the band may take its electrons.", "At charge −1, the film doesn't go back once the defect is undone, but in r²SCAN stays 0.41 eV over where it began."], "note_on_the_runs": "A run of rough relaxations has up to four, with the time of all and the steps of the longest.", "run_times": ["rough r²SCAN relaxations of a search, in our DFT code, 19 runs (180 atoms): 97 to 897 s each on 8 vCPUs (AMD EPYC).", "relaxations with a learned potential, and not DFT, 2 runs (180 atoms): 8 to 9 s each on one shared H100.", "rough r²SCAN relaxations of a search, in our DFT code, 60 runs (180 atoms): 115 to 3,055 s each on 4 vCPUs (AMD EPYC, AMD EPYC 9755, Intel Xeon).", "r²SCAN relaxation and single point, in our DFT code, 5 runs (180 atoms): 249 to 578 s each on 8 vCPUs (AMD EPYC, AMD EPYC 9755, Intel Xeon).", "single points in HSE06, DD-PBE0, HISS, with the search for lower states, in our DFT code, 3 runs (180 atoms): 50 to 153 s each on one H100.", "HSE06 relaxation and single point, in our DFT code, 3 runs (180 atoms): 26 to 70 s each on one H100.", "single points in HSE06, DD-PBE0, HISS, with the search for lower states, in our DFT code, 2 runs (180 atoms): 38 to 48 s each on one H200.", "HSE06 relaxation and single point, in our DFT code, 2 runs (180 atoms): 21 to 24 s each on one H200.", "r²SCAN force constants by finite differences, in our DFT code, 3 runs (180 atoms): 228 to 353 s each on 8 vCPUs (AMD EPYC, AMD EPYC 9755).", "the molecule O₂ in each method, in our DFT code (2 atoms): 82 s on one H200.", "the molecule H₂ in each method, in our DFT code (2 atoms): 61 s on one H200.", "rough r²SCAN relaxations of a search, in our DFT code (180 atoms): 18 s on one H200.", "r²SCAN relaxation and single point, in our DFT code (180 atoms): 16 s on one H200.", "single points in r²SCAN, HSE06, DD-PBE0, HISS, with the search for lower states, in our DFT code (180 atoms): 141 s on one H200.", "single points in HSE06, with the search for lower states, in our DFT code (180 atoms): 38 s on one H200."]}